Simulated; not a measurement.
{"formula": "Ba2EuTaO6", "space_group": "R-3", "property": "surface energy and band edges", "of": {"face": "(0 1 -1 2)", "terminations": ["2 O, with EuTa at 0.19 Å beneath it as cut", "O, with 2 Ba at 0.15 Å beneath it as cut"]}, "method": {"name": "r²SCAN on a slab, with HSE06 for the band edges that are marked so", "program": "dft", "known_error": "We haven't tested such a face's values against measurement."}, "notes": ["The slab was started in the crystal's magnetic order, and no other was tried at the face.", "Its f electrons can settle in other orbitals than the crystal's, which isn't checked directly. In our tests that moved a metal's surface energy by about 0.1 J/m², and made an oxide's far too high.", "The moments are sizes, for each element's outermost atoms, however deep those lie. Each is within a sphere whose radius is about 0.4 of its atom's shortest bond, so a change in that bond at the face changes the value by that alone.", "The cut breaks 22.0 Ba–O (2.77 to 3.29 Å), 2.8 Eu–O (2.29 Å) and 2.8 Ta–O (2.00 Å) bonds per nm², for the two new faces together.", "The slab's two sides differ, so its energy and stress are their means, and any pair of numbers is in the order of the terminations.", "The slab's atoms weren't shaken in DFT, so any distortion that orders the orbitals at the face may have been missed. In our tests with a U on six faces whose ions have a choice of orbitals, shaking lowered two surface energies, by 12 and 23%.", "The slab is bare and stoichiometric. A learned potential (PET-OMat) chose its cut and starting positions, from which r²SCAN relaxed it, with its middle held. A reconstruction may have been missed.", "The values leave out spin–orbit coupling.", "The remaining notes are on the crystal's structure and ground state.", "r²SCAN puts Eu's filled 4f levels too high, which narrows the gap of a compound of divalent Eu or closes it, and its volume can be 5% too small. It also binds trivalent Eu too weakly, by about 0.6 eV for each Eu atom beyond its usual error, in our test against measurement.", "Beside the open 4f shell of trivalent Ce, Eu or Yb, the gap in r²SCAN usually opens at the 4f levels, and was 4 to 8 times too narrow in our tests on five oxides.", "r²SCAN can choose the wrong magnetic order, or give one to a crystal that really has none."], "caution": "The crystal's structure or ground state is in some doubt; see the notes after the results.", "values": {"mean_surface_energy_J_per_m2": 1.02, "ionisation_energy_eV": null, "electron_affinity_eV": null, "mean_tensile_surface_stress_averaged_over_directions_N_per_m": 1.2, "outer_atoms_move_out_from_slab_middle_A": [{"O": -0.15}, {"O": -0.1}], "moment_within_spheres_of_topmost_atoms_μB": [{"Eu": 6.01}, {"Eu": 5.9}], "their_moment_within_spheres_in_the_crystal_μB": [{"Eu": 5.92}, {"Eu": 5.92}]}, "structure": {"cell": {"a": 6.053, "c": 14.617}, "sites": [["Ba", "6c", 0, 0, 0.2511], ["Eu", "3a", 0, 0, 0], ["Ta", "3b", 0, 0, 0.5], ["O", "18f", 0.0257, 0.4693, 0.2453]], "relaxed_in": "r²SCAN", "starting_structure": "a calculated one from the Materials Project", "slab": {"atoms": 100, "thickness_A": 21.3, "surface_cell": {"a": 6.0, "b": 12.11, "gamma": 90.0}}}, "ground_state": {"method": "r²SCAN", "program": "dft", "energy_above_hull_meV_per_atom": 0, "magnetic_order": "ferromagnetic", "kind_of_order_is_decided_in_this_method": false}, "notes_on_the_results": {"notes": ["Once relaxed, the slab seems to have an electric field inside, which tilts its levels from one face to the other. So its levels are unreliable, and aren't given as values.", "The remaining notes are on the crystal's structure and ground state.", "The crystal's relaxation began in space group I4/m with 10 atoms in the primitive cell, and didn't keep that symmetry.", "Its Eu has a moment of about 6 μB, which marks it as trivalent, or nearly so. The real trivalent ion has no moment in its ground state, since its orbital moment, which is left out here, cancels its spin. r²SCAN also puts its one empty majority-spin 4f level at or just above the Fermi level, which closes any real gap or makes it far too narrow."]}, "run_times": {"this_property": ["The learned potential PET-OMat, first guess at the structure, which DFT may not use (20 atoms): 9 s on 4 vCPUs (Intel Xeon).", "The learned potential PET-OMat, screening and relaxations of candidate slabs, 5 runs: from 71 s (at most 96 atoms, 1 face) to 4.3 min (at most 96 atoms, 11 faces) on 16 vCPUs, summing to 12 min.", "r²SCAN single point, 14 runs (spin-polarised): from 19 s (20 atoms, 120 k-points) to 42 min (120 atoms, 54 k-points, cell with vacuum) on 16 vCPUs, summing to 85 min.", "r²SCAN relaxation in a fixed cell, 8 runs (spin-polarised, cell with vacuum): from 3.0 min (80 atoms, 9 k-points, 6 steps) to 15 min (120 atoms, 24 k-points, 6 steps) on 16 vCPUs, summing to 56 min.", "r²SCAN single point with band energies, 4 runs (spin-polarised): from 8 s (10 atoms, 5×5×5 k-mesh, bands at 1 k-point) to 21 min (120 atoms, 54 k-points, bands at 17 k-points, cell with vacuum) on 16 vCPUs (AMD EPYC), summing to 43 min.", "r²SCAN single point with band energies (10 atoms, 60 k-points, bands at 1 k-point, spin-polarised): 18 s on 4 vCPUs (AMD EPYC).", "HSE06 single point with band energies (10 atoms, 60 k-points, bands at 9 k-points, spin-polarised): 52 s on 16 vCPUs (AMD EPYC).", "HSE06 single point, 2 runs (8 k-points, spin-polarised, cell with vacuum): 9.4 min (60 atoms) and 12 min (80 atoms) on 32 vCPUs.", "HSE06 single point (80 atoms, 4 k-points, spin-polarised, cell with vacuum): 11 min on 16 vCPUs (AMD EPYC).", "Together these used 67 vCPU-hours.", "These runs were for 3 cuts of its faces together."]}}